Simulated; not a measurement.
{"formula": "YVO4", "space_group": "I4_1/amd", "property": "point defect", "of": {"defect": "Mn on Y's site"}, "method": {"name": "r²SCAN supercell at one k-point, searched from several starting structures in PBEsol, relaxed in VASP, given its energies by single points in our DFT code, corrected for its size, and set against HSE06's band edges, with VASP's changes of energy in a larger supercell of 96 atoms", "program": "VASP 6.6.1 for the supercells' structures, with our DFT code for their energies, our DFT code for the band edges and the permittivity, and pydefect 0.10.1 for the correction", "known_error": "Twenty-nine levels of Ti to Cu, nearly all in tetrahedral semiconductors, were 0.2 eV from measured ones on average, but both in gaps of over 3.5 eV were 0.8 too high; formation energies were 0.5 eV off for Schottky and Frenkel pairs, nearly all in halides, and a like calculation of neutral oxygen vacancies was 0.8 eV off; those tests had no larger supercell. All those tests but the oxygen vacancies' had VASP's energies for the supercells, and not our DFT code's. The cells weren't relaxed again in our DFT code, which would usually change the energies only slightly. A capture's relaxation and emission peak are more sensitive to that."}, "notes": ["Those differ slightly, which adds to the error of any difference between the runs, and can by itself fail a check.", "Charges from +5 to −2 were calculated, in a supercell of 48 atoms whose images lie 9.5 Å apart. There, at one mean-value k-point, away from Γ, VASP relaxed 48 defect structures with PBEsol, and then, with r²SCAN, the best at each charge that the defect held. A relaxation stops, often at its first step in the second functional, once it is predicted to gain under 4 meV more in the first or 8 meV in the second, and that gain is counted. One that runs out of steps may have up to 50 meV left. The size correction (after Kumagai and Oba) uses a static permittivity of 9.3 to 14.9 by axis.", "The remaining notes are on the crystal's structure and ground state.", "In our tests on thirteen oxides of pentavalent V, the gap in r²SCAN was from 13% narrower than the measured one to 30% wider, and more often wider."], "caution": "Some of these results are doubtful; see the notes after them.", "values": {"host_band_gap_eV": 4.49, "stable_charges": [3, 2, 1, 0, -1], "further_charges_may_be_stable": true, "transition_levels": [{"charges": "+3/+2", "above_valence_band_eV": 0.4, "below_conduction_band_eV": 4.09}, {"charges": "+2/+1", "above_valence_band_eV": 0.75, "below_conduction_band_eV": 3.74}, {"charges": "+1/0", "above_valence_band_eV": 1.34, "below_conduction_band_eV": 3.15}, {"charges": "0/-1", "above_valence_band_eV": 2.21, "below_conduction_band_eV": 2.28}], "formation_energy_with_fermi_level_at_valence_band_top_eV": {"+3": -0.85, "+2": -0.45, "+1": 0.3, "0": 1.64, "-1": 3.85}, "formation_energy_with_fermi_level_in_mid_gap_eV": 1.6, "growth_for_these_energies": {"favours_the_defect": "most", "chemical_potentials_from_elements_at_0_K_eV": {"Mn": null, "Y": null}, "in_equilibrium_with": null}, "unpaired_electrons": {"+3": 1, "+2": null, "+1": 3, "0": 4, "-1": 5}, "capture_of_a_carrier": {"charge_before": 0, "captures": "electron", "zero_phonon_line_eV": 2.28, "relaxation_energy_eV": 1.45, "mean_phonon_energy_meV": 56, "huang_rhys_factor": 26.0, "classical_barrier_to_nonradiative_capture_eV": 0.12, "emission_peak_if_radiative_eV": 0.83, "emission_width_at_300_K_eV": 0.75}}, "structure": {"origin_choice": 2, "cell": {"a": 7.129, "c": 6.284}, "sites": [["Y", "4a", 0, 0.75, 0.125], ["V", "4b", 0, 0.25, 0.375], ["O", "16h", 0, 0.066, 0.2014]], "relaxed_in": "r²SCAN", "starting_structure": "a measured one from the Crystallography Open Database"}, "ground_state": {"method": "r²SCAN", "program": "our DFT code", "energy_above_hull_meV_per_atom": 0, "magnetic_order": "none"}, "notes_on_the_results": {"notes": ["Aligned by the mean electrostatic potential, HSE06's valence-band top lies 0.69 eV below r²SCAN's, and its conduction-band bottom 0.50 eV above r²SCAN's, whose gap is 3.30 eV with the supercell's settings. Unless it is said below, a deep level stays put while those edges move, so its depth changes by that edge's shift.", "The formation energies and levels are from single points in our DFT code with r²SCAN, at the same k-point, on the structures that VASP relaxed: the perfect cell's and the defect's at charges of +4, +3, +2, +1, 0, −1 and −2. The elements' energies are our DFT code's too, as the chemical potentials are. The structures, the spins, the orbitals that decide which states count, the changes in the larger supercell and the relaxation that follows a capture are VASP's. So are r²SCAN's own gap and band edges above, and the energy by which the perfect crystal traps a carrier, which therefore compares only roughly with the energies here.", "With r²SCAN, VASP also relaxed the states that are stable or nearly so in a larger supercell, of 96 atoms whose images lie 11.9 Å apart, and corrected them likewise. That changed their energies by −0.52 eV at +3, −0.01 eV at +2, +0.18 eV at +1, +0.03 eV at 0 and −0.01 eV at −1. The results include those changes, while the structures, the relaxation that follows a capture and any other state's energy are the first cell's. Counting from the valence-band top, the first cell alone gave (+2/+1) at 0.56 eV; (+1/0) at 1.49 eV; (0/−1) at 2.24 eV. A still larger cell might move (+3/+2), (+2/+1) and (+1/0) by up to as much again, either way.", "At a charge of +3, with one unpaired electron and 57% of the atoms' spin on one Mn, it has 6 O at 1.88 to 1.99 Å, where Y had 8 O at 2.30 to 2.43 Å (of which 2 O are now 3.12 Å away), and lies 0.5 Å off the site, and one O atom has moved 1.3 Å towards the defect's site. At a charge of +2, with two unpaired electrons and 73% of the atoms' spin on one Mn, it has 6 O at 1.88 to 1.99 Å, where Y had 8 O at 2.30 to 2.43 Å (of which 2 O are now 3.03 to 3.28 Å away), and lies 0.5 Å off the site, and one O atom has moved 1.0 Å towards the defect's site. At a charge of +1, with three unpaired electrons and 95% of the atoms' spin on one Mn, it has 6 O at 1.92 to 2.03 Å, where Y had 8 O at 2.30 to 2.43 Å (of which 2 O are now 3.14 Å away), and lies 0.5 Å off the site. At a charge of 0, with four unpaired electrons and 94% of the atoms' spin on one Mn, it has 5 O at 1.95 to 2.22 Å, where Y had 8 O at 2.30 to 2.43 Å (of which 3 O are now 2.61 to 3.02 Å away), and lies 0.5 Å off the site. At a charge of −1, with five unpaired electrons and 95% of the atoms' spin on one Mn, it has 8 O at 2.19 to 2.63 Å, where Y had 8 O at 2.30 to 2.43 Å.", "At a charge of 0 the defect can capture an electron from the conduction-band bottom, which frees 2.28 eV. The atoms then move, by 4.5 amu^½ Å in mass-weighted distance, and give 1.45 eV to phonons, so the emission peaks at 0.83 eV. Of that relaxation, 0.37 eV is the correction for the cell's size, mostly for the ions' polarisation beyond it. The motion and its forces are only those within the cell. By the forces that set off that motion, the phonons' mean energy is 56 meV, and so the Huang–Rhys factor is 26. That makes the band 0.67 eV wide at half its height in the cold, and 0.75 eV at 300 K. The two states' parabolas cross 0.12 eV up, which is the classical barrier to capture without light. Any error in HSE06's gap passes into these energies. Stiff modes rule the phonons' mean energy, so the Huang–Rhys factor is a lower bound. This isn't the light of a transition within Mn's own d or f shells, which wasn't calculated. The electron is taken from its band's edge, though by this method it first traps itself in this crystal, by 0.39 eV, which would lower the zero-phonon line by as much. In our tests in GaN, this method's emission peaks were 0.15 to 0.9 eV too low.", "Where Mn has a partly filled d or f shell, its levels are less sure, since r²SCAN misplaces such a shell. The spin isn't settled, since in the first supercell, with four unpaired electrons the charge of +2 lies only about 0.05 eV higher than with two. At a charge of +4 a state with four unpaired electrons lay lowest in PBEsol, but had some of its charge in a band. So the one that was kept, with no unpaired electrons, may be an excited state, and that charge more stable than it seems.", "O₂ is taken as no richer than at 1000 K and 1 bar, and all else is at 0 K. With the Fermi level near enough to the valence-band top, or less than 0.64 eV below the conduction-band bottom, its energy may be below zero, and if so it would form until it had pushed the Fermi level back.", "The level (+3/+2) lies inside r²SCAN's own valence band, and would leave the gap if it moved with that edge to HSE06's. Only the nearest neighbours are listed, so longer bonds may be left out. In such a compound of V, HSE06's gap may be too wide as well as too narrow, and the levels' depths err with it. The edges' error also passes into the formation energies of charged states, and of those with a shallow or localised carrier.", "At one or more charges, the potentials at the distant atoms, on which the correction for the supercell's size is aligned, disagree among themselves. So that correction is unusually uncertain there, and the values that it's likeliest to spoil aren't given.", "A further or more stable competing phase may rule out the chemical potentials that this study found for its formation energies, so those potentials aren't given. The formation energies themselves would hardly change.", "The remaining notes are on the crystal's structure and ground state.", "Only estimates put some other structures of this formula higher, so one may still be lower. They rest on stored DFT results in our DFT code's r²SCAN and our DFT code's r²SCAN+rVV10, shifted by a fit to the scale of our DFT code's r²SCAN. Only the shift depends on structures that a learned potential relaxed."]}, "run_times": {"this_property": ["Our DFT code, r²SCAN single point (12 atoms, 4×4×4 k-mesh): 3 s on 4 vCPUs (Intel Xeon 6975P-C).", "Our DFT code, HSE06 single point with band energies (12 atoms, 32 k-points, bands at 1 k-point): 10 s on 16 vCPUs (AMD EPYC 9R45).", "Our DFT code, r²SCAN single point with band energies (12 atoms, 5×5×5 k-mesh, bands at 4 k-points): 7 s on 4 vCPUs (Intel Xeon 6975P-C).", "Our DFT code, r²SCAN DFPT Γ-point phonons, permittivity and Born charges with their ground state (12 atoms, 4×4×4 k-mesh, further k-points of its own for the field's response): 44 s on 4 vCPUs (Intel Xeon).", "pydefect, finite-size charge corrections, 56 runs: 2 to 4 s each on 4 vCPUs, summing to 2.1 min.", "Our DFT code, r²SCAN single point, 8 runs (48 atoms, 1 k-point): from 23 s (charged cell) to 57 s (spin-polarised, charged cell) on 4 vCPUs (Intel Xeon), summing to 5.1 min.", "Its runs, timed or not, include those on the perfect crystal, and any on an element, but not those behind its hull of competing phases."]}}